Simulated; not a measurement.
{"formula": "Zr2TlC", "space_group": "P6_3/mmc", "property": "Seebeck coefficient against doping and temperature", "of": {"carriers": "electrons"}, "method": {"name": "Boltzmann equation at a constant relaxation time, on HSE06's bands with spin–orbit coupling, as our own script fitted them to its levels and r²SCAN's", "program": "The DFT code and BoltzTraP2 26.3.1", "known_error": "In our tests on five undoped semimetals at 300 K, it had the wrong sign in two, and missed the measured coefficients by 8 to 79 μV/K, while it gave another, Fe₂VAl, a false gap of about 1 eV. In later tests with the DFT code on ScAs and WSi₂, whose bands overlap by over 1 eV, it had the right signs, and missed their small coefficients by up to 7 μV/K. Our only test on a doped crystal whose bands overlap by over 0.1 eV in r²SCAN was Cu₃SbSe₄, which is really a semiconductor, and there it missed measured coefficients by up to 370 μV/K. Our checks add no k-points between the lines that a note describes, so a value can occasionally be off by several times what they show, above all where many bands cross near an edge, as in a supercell."}, "notes": ["Each mass is that of one parabolic band with as many electrons and the same conductivity or Seebeck coefficient. Those are of the electrons alone, and count the undoped crystal's own among them. The Seebeck mass is null where no such band was found.", "The values without an axis are for grains of all orientations side by side.", "While one sign of carrier conducts, the coefficient depends on how the relaxation time changes with energy, and not on its length. The second set of values has scattering in proportion to the density of states, which in doped crystals missed measurements by more, nearly always falling short, and sometimes had the wrong sign. Among undoped semimetals it had the measured sign in CoSi, NbP, NbAs, TaAs and ScAs, but on r²SCAN's bands not in Fe₂VAl.", "Doping only moves the Fermi level in the static crystal's bands, which is crude at 10²¹ per cm³. Phonon drag and polarons are left out, and whether the crystal can be so doped or so heated isn't calculated."], "caution": "Some of these results are doubtful; see the notes after them.", "structure": {"cell": {"a": 3.38, "c": 14.995}, "sites": [["Zr", "4f", "1/3", "2/3", 0.5819], ["Tl", "2c", "1/3", "2/3", 0.25], ["C", "2a", 0, 0, 0]], "relaxed_in": "r²SCAN", "starting_structure": "a calculated one from the Materials Project"}, "values": {"net_doping_per_cm3": [1e+18, 1e+19, 1e+20, 1e+21], "seebeck_coefficient_microvolt_per_K": {"300 K": [7, 7, 7, 5], "600 K": [10, 10, 10, 10], "900 K": [13, 13, 13, 14]}, "seebeck_coefficient_with_scattering_by_density_of_states_microvolt_per_K": {"300 K": [-16, -16, -16, -3], "600 K": [-22, -22, -21, -9], "900 K": [-22, -22, -21, -11]}, "seebeck_coefficient_by_axis_microvolt_per_K": {"a": {"300 K": [6, 6, 6, 5], "600 K": [10, 10, 10, 11], "900 K": [14, 14, 14, 16]}, "c": {"300 K": [14, 14, 14, -4], "600 K": [5, 5, 5, -3], "900 K": [-5, -5, -5, -9]}}, "conductivity_over_relaxation_time_1e18_per_ohm_m_s": {"300 K": [340, 340, 340, 320], "600 K": [330, 330, 330, 320], "900 K": [330, 330, 330, 320]}, "conductivity_over_relaxation_time_by_axis_1e18_per_ohm_m_s": {"a": {"300 K": [470, 470, 470, 440], "600 K": [470, 470, 470, 440], "900 K": [460, 460, 460, 440]}, "c": {"300 K": [65, 65, 64, 59], "600 K": [64, 64, 64, 63], "900 K": [64, 64, 64, 65]}}, "undoped_seebeck_coefficient_microvolt_per_K": {"300 K": 7, "600 K": 10, "900 K": 13}, "undoped_seebeck_coefficient_with_scattering_by_density_of_states_microvolt_per_K": {"300 K": -16, "600 K": -22, "900 K": -22}, "undoped_seebeck_coefficient_by_axis_microvolt_per_K": {"a": {"300 K": 6, "600 K": 10, "900 K": 14}, "c": {"300 K": 14, "600 K": 5, "900 K": -5}}, "undoped_conductivity_over_relaxation_time_1e18_per_ohm_m_s": {"300 K": 340, "600 K": 330, "900 K": 330}, "undoped_conductivity_over_relaxation_time_by_axis_1e18_per_ohm_m_s": {"a": {"300 K": 470, "600 K": 470, "900 K": 460}, "c": {"300 K": 65, "600 K": 64, "900 K": 64}}, "undoped_carriers_of_each_sign_per_cm3": {"300 K": 7.5e+21, "600 K": 7.5e+21, "900 K": 7.5e+21}, "fermi_level_above_the_conduction_band_bottom_eV": {"300 K": [1.1, 1.1, 1.1, 1.18], "600 K": [1.1, 1.1, 1.11, 1.18], "900 K": [1.12, 1.12, 1.12, 1.19]}, "conductivity_mass_in_electron_masses": {"300 K": [1.6, 1.6, 1.6, 1.8], "600 K": [1.6, 1.6, 1.6, 1.7], "900 K": [1.5, 1.5, 1.6, 1.7]}, "seebeck_mass_in_electron_masses": {"300 K": [null, null, null, null], "600 K": [null, null, null, null], "900 K": [null, null, null, null]}, "overlap_of_these_bands_eV": 2.25}, "ground_state": {"method": "r²SCAN", "program": "dft", "energy_above_hull_meV_per_atom": 0, "magnetic_order": "none"}, "notes_on_the_results": {"notes": ["The bands are r²SCAN's, corrected by a fit to HSE06's own levels at 54 k-points. Near the edges the fit misses a point that is left out of it by about 14 meV, on average.", "The bands have an overlap of 2.25 eV, against an overlap of 1.91 eV in r²SCAN with spin–orbit coupling. A narrow gap or an overlap can change much with the method, and these results with it. HSE06 was made self-consistent on a thin k-mesh, which can widen a narrow gap by about 0.05 eV.", "The sums count the calculated bands' states within 1.2 eV of the band edges, with BoltzTraP2's limit on the Fermi function's argument (fd._FD_XMAX) set to 60. For the second set, our script finds the mean squared velocity at each energy in bins of 0.005 meV, on up to eight randomly shifted k-meshes.", "BoltzTraP2 interpolated the bands from 2,041 k-points that symmetry leaves distinct, and misses further points in and around the overlap by about 8 meV. The crystal's lattice planes lie up to 15.0 Å apart, so each k-point near a band edge was put on a line of 12 across the zone, at right angles to those planes. As a check, the sums were repeated with lines of half as many, and with a Fourier series that is smoother from one line to the next, and on a coarser mesh of the interpolated bands, each time with other random shifts. That changes the given tables of Seebeck coefficients and conductivities by 1% or less, with a coefficient's size taken as at least 86 μV/K and at most 500.", "If the real crystal has a gap, even HSE06 may leave it too narrow or closed, since the structure was relaxed without one, which can move the bonds that set it.", "The undoped crystal's own electrons and holes change the coefficient by 10 μV/K or more up to 10²¹ per cm³ at 300 K, up to 10²¹ at 600 K and up to 10²¹ at 900 K, and the second set's often at heavier doping and lower temperature too. Those values, of which some even have their sign reversed, hang on the overlap, and on giving electrons and holes the same relaxation time.", "The undoped values hang on the overlap, and the coefficient above all on the assumption that electrons and holes have the same relaxation time. At 300, 600 and 900 K the two sets disagree even in its sign, so the bands alone don't settle it.", "No doping that was calculated gives the coefficient the carriers' own sign, so they have no power factor."]}, "run_times": {"this_property": ["r²SCAN+SOC single point with band energies, 11 runs (8 atoms, 432 k-points): from 8 s (bands at 3 k-points) to 24 s (bands at 126 k-points) on 16 vCPUs (AMD EPYC), summing to 2.9 min.", "Gaussian-process model of a hybrid's correction to the bands, 4 runs: 1 to 2 s each on 4 vCPUs (Intel Xeon), summing to 5 s.", "HSE06+SOC single point with band energies, 3 runs (8 atoms, 54 k-points, light settings): from 69 s (bands at 12 k-points) to 1.7 min (bands at 18 k-points) on 16 vCPUs (AMD EPYC), summing to 4.2 min.", "r²SCAN+SOC single point with band energies, 9 runs (8 atoms, 432 k-points): from 21 s (bands at 147 k-points) to 61 s (bands at 148 k-points) on 16 vCPUs (Intel Xeon), summing to 6.0 min.", "BoltzTraP2, band interpolation and Boltzmann transport, 4 runs (8 atoms, 11 bands): from 1.9 min to 5.3 min (both of those: 2,041 irreducible k-points) on 4 vCPUs (AMD EPYC), summing to 14 min.", "Together these used 4.4 vCPU-hours."]}}